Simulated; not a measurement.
{"formula": "VCr2Ga", "space_group": "Ama2", "property": "surface energy and work function", "of": {"face": "(0 1 1)", "terminations": ["Cr, with Cr2Ga at 1.20 Å beneath it as cut", "VCrGa, with V at 1.18 Å beneath it as cut"]}, "method": {"name": "r²SCAN on a slab", "program": "dft", "known_error": "In our r²SCAN tests on four faces of Fe and Ni, work functions were 0.25 to 1.0 eV too low, and Fe's mean surface energy matched measurement; other magnets' are untested."}, "notes": ["The slab was started in the crystal's magnetic order, and no other was tried at the face.", "The surface stress is rough: in our test on one face of a metal, it went from 0.8 to 1.9 N/m with the mesh and the thickness.", "The moments are sizes, for each element's outermost atoms, however deep those lie. Each is within a sphere whose radius is about 0.4 of its atom's shortest bond, so a change in that bond at the face changes the value by that alone.", "The cut breaks 21.5 Cr–Ga (2.65 to 2.73 Å), 21.5 V–Cr (2.39 to 2.96 Å), 17.2 Cr–Cr (2.94 to 3.07 Å) and 4.3 V–Ga (2.66 Å) bonds per nm², for the two new faces together.", "The slab's two sides differ, so its energy and stress are their means, and any pair of numbers is in the order of the terminations.", "The slab is bare and stoichiometric. A learned potential (PET-OMat) chose its cut and starting positions, from which r²SCAN relaxed it, with its middle held. A reconstruction may have been missed, and no other thickness was tried.", "The remaining notes are on the crystal's structure and ground state.", "r²SCAN puts the magnetic metals Cr, Fe and Co too low in energy beside many of their compounds, so one that has been made can seem unstable, most of all where that element is among its competing phases.", "r²SCAN can give a metal moments that are too large, or that the real one lacks, and can choose the wrong order.", "r²SCAN's large moments on Cr made several metals' volumes over 5% too large in our tests."], "caution": "The crystal's structure or ground state is in some doubt; see the notes after the results.", "structure": {"cell": {"a": 4.832, "b": 6.831, "c": 6.81}, "sites": [["V", "4b", 0.25, 0.1248, 0], ["Cr", "4a", 0, 0, 0.3772], ["Cr", "4b", 0.25, 0.3699, 0.2592], ["Ga", "4b", 0.25, 0.2459, 0.6293]], "relaxed_in": "r²SCAN", "starting_structure": "a calculated one from the Open Quantum Materials Database", "slab": {"atoms": 24, "thickness_A": 14.5, "surface_cell": {"a": 4.82, "b": 4.83, "gamma": 90.5}}}, "values": {"mean_surface_energy_J_per_m2": 1.99, "work_function_eV": [3.74, 4.65], "mean_tensile_surface_stress_averaged_over_directions_N_per_m": 1.2, "outer_atoms_move_out_from_slab_middle_A": [{"Cr": 0.04}, {"Cr": -0.14, "V": -0.14, "Ga": 0.1}], "moment_within_spheres_of_topmost_atoms_μB": [{"Cr": 3.49, "V": 1.81}, {"Cr": 2.81, "V": 1.83}], "their_moment_within_spheres_in_the_crystal_μB": [{"Cr": 2.56, "V": 1.79}, {"Cr": 2.56, "V": 1.79}]}, "ground_state": {"method": "r²SCAN", "program": "dft", "energy_above_hull_meV_per_atom": 59, "magnetic_order": "ferrimagnetic", "kind_of_order_is_decided_in_this_method": false}, "notes_on_the_results": {"notes": ["Another cut of this face gives 1.98 J/m², as the mean of its two sides.", "Another cut of this face gives 2.01 J/m², as the mean of its two sides.", "The remaining notes are on the crystal's structure and ground state.", "Another structure of this formula, one built by analogy with a form of Mn₂VGa, in space group Fm-3m, lies 43 meV per atom below the crystal.", "The magnetic order is undecided, since the lowest states are too close to rank with confidence.", "In its magnetic order, a distortion strains the crystal by up to 0.6% and shifts atoms by up to 0.06 Å, which is averaged out in the structure that is given."]}, "run_times": {"this_property": ["The learned potential PET-OMat, first guess at the structure, which DFT may not use (8 atoms): 12 s on 4 vCPUs (AMD EPYC).", "The learned potential PET-OMat, screening and relaxations of candidate slabs, 3 runs (at most 96 atoms): from 59 s (1 face) to 4.3 min (15 faces) on 16 vCPUs (AMD EPYC), summing to 6.3 min.", "r²SCAN relaxation in a fixed cell, 8 runs (spin-polarised, cell with vacuum): from 3.1 min (24 atoms, 64 k-points, 6 steps) to 9.8 min (48 atoms, 36 k-points, 8 steps) on 16 vCPUs (AMD EPYC), summing to 43 min.", "r²SCAN single point, 14 runs (spin-polarised): from 58 s (8 atoms, 2,016 k-points) to 9.4 min (32 atoms, 96 k-points, cell with vacuum) on 16 vCPUs, summing to 55 min.", "Together these used 28 vCPU-hours.", "These runs were for 8 cuts of its faces together."]}}